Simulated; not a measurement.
{"reaction": "SiCl(OMe)3 → Si(OMe)3 + Cl", "what": "Loss of Cl from chlorotrimethoxysilane as a radical, in the gas", "ligands": {"OMe": "methoxo"}, "about": "Each species is calculated as one uncharged molecule in vacuum, in its lowest form found, whatever its form in a real solid, liquid or vapour. Molecules are chosen to fill series, and some have never been made.", "series": ["Loss of Cl from MCl(OMe)3 as a radical, in the gas", "Loss of X from Si(OMe)3X as a radical, in the gas", "Loss of Cl from SiClZ3 as a radical, in the gas", "Loss of Cl from SiClₙ(OMe)₄₋ₙ as a radical, in the gas"], "method": {"program": "The DFT code, in Gaussian basis sets, with all electrons and scalar relativity (X2C).", "structures": "Shapes, conformers and spins were searched with the learned potential OrbMol-v2. The lowest few of each spin were then relaxed in PBE0-D3(BJ), which also gave the harmonic vibrations. That used x2c-TZVPPall on C and H, and the energies' basis on other atoms.", "energies": "Single points on those structures, each with a search for lower electronic states, in x2c-TZVPPall (quadruple zeta from K on) with added diffuse functions, and with no counterpoise correction. Open shells are unrestricted, and so is a singlet where that lowers it. Each species has the spin that is lowest in ωB97M-V, which is the main method. ωB97M(2) is a double hybrid.", "CCSD(T)": "On restricted Hartree–Fock orbitals, in x2c-TZVPPall, plus MP2's change on going to x2c-QZVPPall with added diffuse functions. Hf to Hg instead have cc-pwCVTZ-PP and cc-pwCVQZ-PP, with core potentials. The valence is correlated, with any shells just under it, and the rest is frozen. It isn't extrapolated to a complete basis.", "thermal_terms": "An ideal gas at 1 bar, of rigid rotors with PBE0-D3(BJ)'s unscaled harmonic vibrations. The entropy of modes under about 100 cm⁻¹ is damped by Grimme's formula. Only one conformer counts, so entropies and free energies of floppy molecules are rough. All the methods share these terms, and the spin–orbit shift.", "charges_and_bond_orders": "Intrinsic charges and spin populations come from the DFT code's own form of intrinsic atomic orbitals, and bond orders are Wiberg–Mayer indices in similar orbitals.", "spin_orbit_coupling": "Only degenerate radicals' first-order lowering is counted, from their PBE0 orbitals, or for a free atom from the DFT code's built-in PBE atom."}, "check_against_measurements": "On 36 measured main-group bond enthalpies (nearly all to H, halogens or alkyls, and none of them to Ga or In), ωB97M-V is off by a mean of 10 kJ/mol (3.1%), and passes the marks that were set beforehand. Its changes between like molecules are 18% off, and 40 of the 40 clear ones have the right sign. The other methods' mean errors are PBE0-D3(BJ) 4.7% on 39, r²SCAN-D4 5.4% on 39, ωB97M(2) 3.3%, CCSD(T) 3.3% on 38. Cases that the two ωB97M functionals were probably fitted to don't count for those.", "check_of_the_search": "Of 139 random reactions that were searched again, with 2.5 times the effort and other random starts, 0 of 263 species and 2 of 32 saddles came out over 4 kJ/mol lower. The largest fall in a barrier was 41 kJ/mol (13%). The reaction enthalpies moved by a mean of 0.1 kJ/mol (0.04%). That leaves out 1 whose repeat hadn't ended.", "products_less_reactants": {"enthalpy_at_298_K_kJ_per_mol": {"ωB97M-V": 513.4, "PBE0-D3(BJ)": 492.6, "r²SCAN-D4": 490.8, "ωB97M(2)": 505.1, "CCSD(T)": 500.7}, "agreement": "The 5 values agree on its sign. They span 23 kJ/mol, or 4% of ωB97M-V's.", "its_parts_kJ_per_mol": {"ωB97M-V electronic energy": 521.9, "spin–orbit shift": -3.7, "PBE0-D3(BJ) zero-point energy": -8.4, "heating to 298 K": 3.6}, "PBE0-D3(BJ)_entropy_at_298_K_J_per_mol_K": 149, "ωB97M-V_Gibbs_energy_at_1_bar_kJ_per_mol": {"298 K": 469, "500 K": 439, "700 K": 410}, "D3(BJ)_dispersion's_part_of_PBE0's_value_kJ_per_mol": 9.1}, "the_broken_bond_in_PBE0-D3(BJ)": {"ligand": "Cl", "distances_Å": {"Si–Cl": 2.063}, "bond_order": 0.82, "relaxed_force_constant_N_per_m": 258, "ligand's_intrinsic_charge_e": -0.37, "ligand's_Bader_charge_e": -0.78, "electronic_energy_to_part_the_unrelaxed_fragments_kJ_per_mol": 504, "their_relaxation_afterwards_kJ_per_mol": {"the rest": -4, "the ligand": 0}}, "ceilings_on_the_rate": {"method": "A rough ceiling, as no path was searched: the equilibrium constant, times the rate at which the two products would rejoin if every collision of hard spheres 5 Å across did so, and at most kT/h. A barrier to rejoining, a change of spin or the need to line up makes the real rate lower, perhaps by powers of ten. It's the forward rate alone, in the high-pressure limit, so a small molecule at a reactor's pressure can be far slower, and a surface far faster. The rates aren't checked against measurements, and an error of 10 kJ/mol changes one 8-fold at 300 °C. The methods share their entropies, whose error can be tenfold too, and isn't in the spread.", "200 °C": {"log10_of_the_rate_per_s": {"ωB97M-V": -39.1, "PBE0-D3(BJ)": -36.8, "r²SCAN-D4": -36.6, "ωB97M(2)": -38.2, "CCSD(T)": -37.7}, "spread_across_methods_in_powers_of_ten": 2.5, "in_ωB97M-V": {"set_by": "the products' parting", "ΔH_kJ_per_mol": 514, "log10_of_the_prefactor_of_exp(−ΔH/RT)_per_s": 17.6}}, "300 °C": {"log10_of_the_rate_per_s": {"ωB97M-V": -29.3, "PBE0-D3(BJ)": -27.4, "r²SCAN-D4": -27.2, "ωB97M(2)": -28.5, "CCSD(T)": -28.1}, "spread_across_methods_in_powers_of_ten": 2.1, "in_ωB97M-V": {"set_by": "the products' parting", "ΔH_kJ_per_mol": 514, "log10_of_the_prefactor_of_exp(−ΔH/RT)_per_s": 17.6}}, "400 °C": {"log10_of_the_rate_per_s": {"ωB97M-V": -22.3, "PBE0-D3(BJ)": -20.7, "r²SCAN-D4": -20.6, "ωB97M(2)": -21.7, "CCSD(T)": -21.4}, "spread_across_methods_in_powers_of_ten": 1.8, "in_ωB97M-V": {"set_by": "the products' parting", "ΔH_kJ_per_mol": 514, "log10_of_the_prefactor_of_exp(−ΔH/RT)_per_s": 17.5}}}, "species": [{"species": "SiCl(OMe)3", "name": "chlorotrimethoxysilane", "formula": "C3H9ClO3Si", "spin": "singlet", "starts_relaxed": {"by the learned potential": 32, "by DFT, until clearly higher": 2}, "in_PBE0-D3(BJ)": {"bonds_to_the_centre": [{"ligand": "Cl", "count": 1, "distances_Å": {"Si–Cl": 2.063}, "bond_order": 0.82, "relaxed_force_constant_N_per_m": 258, "ligand's_intrinsic_charge_e": -0.37}, {"ligand": "OMe", "count": 3, "distances_Å": {"Si–O": 1.613}, "bond_order": 0.79, "relaxed_force_constant_N_per_m": 519, "ligand's_intrinsic_charge_e": -0.44}], "angles_degrees": {"Cl–Si–O": [109], "O–Si–O": [110]}, "centre's_charge_e": {"intrinsic": 1.68, "Bader": 3.21}, "dipole_moment_D": 0.05, "highest_filled_level_eV": -8.55, "orbital_gap_eV": 8.39, "zero_point_energy_kJ_per_mol": 344.1, "entropy_at_298_K_J_per_mol_K": 444, "strongest_harmonic_infrared_bands_[cm⁻¹,km/mol]": [[733, 186], [871, 159], [1157, 641], [1221, 365], [3036, 153]], "atoms_Å": "Si 0.000 0.000 0.000; Cl 1.354 1.497 0.426; C 1.688 -1.984 0.660; O 0.436 -1.341 0.783; H 1.698 -2.831 1.346; H 1.841 -2.350 -0.358; H 2.505 -1.307 0.922; C -0.267 0.707 -2.579; O -0.003 -0.267 -1.591; H 0.434 1.542 -2.504; H -0.149 0.234 -3.554; H -1.287 1.087 -2.490; C -1.806 0.853 1.798; O -1.467 0.466 0.482; H -2.852 1.157 1.797; H -1.193 1.695 2.130; H -1.678 0.021 2.494"}}, {"species": "Si(OMe)3", "name": "trimethoxosilicon", "formula": "C3H9O3Si", "spin": "doublet", "⟨S²⟩_in_ωB97M-V": 0.751, "starts_relaxed": {"by the learned potential": 32, "by DFT, until clearly higher": 2}, "in_PBE0-D3(BJ)": {"bonds_to_the_centre": [{"ligand": "OMe", "count": 3, "distances_Å": {"Si–O": 1.635}, "bond_order": 0.82, "relaxed_force_constant_N_per_m": 456, "ligand's_intrinsic_charge_e": -0.45}], "angles_degrees": {"O–Si–O": [108]}, "centre's_charge_e": {"intrinsic": 1.34, "Bader": 2.45}, "centre's_intrinsic_spin_population": 0.73, "dipole_moment_D": 0.55, "highest_filled_level_eV": -5.62, "orbital_gap_eV": 3.81, "zero_point_energy_kJ_per_mol": 335.6, "entropy_at_298_K_J_per_mol_K": 427, "strongest_harmonic_infrared_bands_[cm⁻¹,km/mol]": [[823, 181], [1141, 726], [1209, 246], [3029, 204], [3098, 80]], "atoms_Å": "Si 0.000 0.000 0.000; C 1.445 -1.307 1.879; O 1.193 -0.985 0.527; H 1.682 -0.411 2.458; H 2.299 -1.983 1.908; H 0.588 -1.808 2.337; C 0.248 -0.805 -2.572; O 0.193 0.224 -1.608; H 0.373 -0.341 -3.551; H 1.093 -1.473 -2.386; H -0.674 -1.394 -2.581; C -0.594 2.602 0.453; O 0.165 1.447 0.743; H -0.453 2.915 -0.584; H -1.661 2.433 0.629; H -0.255 3.400 1.113"}}, {"species": "Cl", "name": "chlorine atom", "formula": "Cl", "smiles": "[Cl]", "spin": "doublet", "⟨S²⟩_in_ωB97M-V": 0.752}], "run_times": ["search over shapes, conformers and spins, with the learned potential OrbMol-v2, 2 runs (16 to 17 atoms): 38 to 79 s each on 4 vCPUs (AMD EPYC).", "PBE0-D3(BJ) relaxations and vibrations, in the DFT code, 2 runs (16 to 17 atoms): 60 to 144 s each on 8 vCPUs (AMD EPYC).", "single points in four functionals, with PBE0's charges and bond orders, in the DFT code, 2 runs (16 to 17 atoms): 38 to 79 s each on 8 vCPUs (AMD EPYC).", "PBE0-D3(BJ) relaxations and vibrations, in the DFT code (1 atoms): 5 s on 4 vCPUs (Intel Xeon).", "single points in four functionals, with PBE0's charges and bond orders, in the DFT code (1 atoms): 7 s on 4 vCPUs (Intel Xeon).", "CCSD(T) in a triple-zeta basis, and MP2 in a quadruple-zeta one, in the DFT code, 2 runs (16 to 17 atoms): 370 to 532 s each on 16 vCPUs (AMD EPYC).", "CCSD(T) in a triple-zeta basis, and MP2 in a quadruple-zeta one, in the DFT code (1 atoms): 4 s on 4 vCPUs (AMD EPYC).", "PBE0-D3(BJ) single points of the two unrelaxed fragments, in the DFT code (16 atoms): 8 s on 4 vCPUs (AMD EPYC)."]}